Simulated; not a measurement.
{"formula": "BiSc3N2", "space_group": "P6_3/mmc", "property": "Bader charges", "method": {"name": "r²SCAN, with Bader's analysis of the density", "program": "our DFT code", "known_error": "In our tests on over 100 crystals, our DFT code's and VASP's mean charges of an element differed by 0.01 e in the median, and by about 0.3 e at most, in perchlorates, where our DFT code's match a calculation with all the electrons."}, "notes": ["Sites are numbered by element in the order of the structure's list, and are given only where an element's atoms differ by 0.05 e or more.", "A Bader charge is not an oxidation state: in a salt it's usually smaller, and in an alloy it also counts how the atoms share the space.", "Our own script averages the atoms' charges, and gives any maximum of the density on a bond between two like atoms of a non-metal or metalloid to those atoms.", "Electrons between the atoms, as in an electride, count as an atom's unless the density has a maximum there.", "The values leave out spin–orbit coupling."], "structure": {"cell": {"a": 3.321, "c": 19.421}, "sites": [["Bi", "2b", 0, 0, 0.25], ["Sc", "2a", 0, 0, 0], ["Sc", "4f", "1/3", "2/3", 0.1237], ["N", "4f", "1/3", "2/3", 0.5686]], "relaxed_in": "r²SCAN", "starting_structure": "a calculated one from the Open Quantum Materials Database"}, "values": {"mean_charges_e": {"Bi": -0.98, "Sc": 1.66, "N": -2.0}, "charges_of_unlike_sites_e": {"Sc1": 1.74, "Sc2": 1.62}, "mean_basin_volumes_Å3": {"Bi": 31.3, "Sc": 10.3, "N": 15.3}}, "ground_state": {"method": "r²SCAN", "program": "our DFT code", "energy_above_hull_meV_per_atom": 160, "magnetic_order": "none"}, "run_times": {"this_property": ["Our DFT code, r²SCAN single point with Bader charges (12 atoms, 675 k-points): 28 s on 4 vCPUs (Intel Xeon)."]}}